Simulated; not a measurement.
{"property": "adsorption energy", "adsorbate": "HF", "adsorbate_name": "hydrogen fluoride", "adsorbate_formula": "HF", "surface": "bare Ta(110)", "series": ["Adsorption of the hydrides of C, N, O and F on bare Ta(110), changing the element", "Adsorption of the hydrogen halides on bare Ta(110), changing the halogen", "Adsorption of fluorinating gases on bare Ta(110), changing the gas", "Adsorption of HF on the close-packed faces of bare metals, changing the metal"], "definition": "The energy of the slab with one adsorbate, less those of the relaxed clean slab and the free adsorbate, so that a negative one means binding. It has no zero-point, thermal or spin–orbit term.", "method": "Plane-wave PAW DFT, with a dipole correction and Gaussian smearing of 0.2 eV, extrapolated to none. r²SCAN+rVV10 relaxed the slabs at a cutoff of 570 eV with a shifted 3×3 mesh. rev-vdW-DF2, vdW-DF2 and RPBE each relaxed the lowest structure and its references again, with no search of its own (so a looser form may be lower in it) and with the slab scaled to its own lattice, at 510 eV (570 for vdW-DF2). The free adsorbate is in a box, at Γ with 0.01 eV of smearing. The DFT code's cutoffs are the middle of a smooth edge, and its single points have its search for lower electronic states. The slab's runs have no spin.", "slab": "The slab was cut from the bulk crystal, with 4 atomic layers. The lowest 2 are held at the bulk's places. Its cell has 64 Ta, and one adsorbate on one side, which is 0.81 per nm².", "search": "The learned potential PET-MAD with D3 and another learned potential proposed poses from 208 starts and 24 further moves. DFT took a few steps in 9 trials, and went on to relax 3. The search was for the whole molecule, and didn't look for its reactions, whose products may lie much lower. Starts were put in contact, so a barrier may lie between the gas and a structure here.", "known_errors": "Against 16 measured energies of NH₃ and small organic molecules on Cu, Ag, Au and Pt, r²SCAN+rVV10 failed our check. It missed them by 0.22 eV on average (31% of their mean), always binding too strongly, and changes between like cases by 0.22 eV (42%). The other methods' errors in the energies were 11% in rev-vdW-DF2, 34% in vdW-DF2 and 55% in RPBE (4 cases). None of those adsorbates had F. Against the RPA on its own structures, on Cu, Ru, Mo and TiN, r²SCAN+rVV10 bound molecules more strongly by 0.42 eV on average (44%, in 38 cases), and atoms and radicals by 0.45 eV (12%, in 17). rev-vdW-DF2 did so by 21% and 13%. In 70 random cases, two searches that were at least as thorough as this one differed by over 0.05 eV in five (by up to 1.2 eV, or about 50%), and in a sixth only one of them found a minimum with the molecule whole. So a lower structure is missed in a few per cent or more. In 25 cases, 1.3 to 2 times the area moved the energy by 0.02 eV on average (1%), and 0.19 at most. On ten metallic faces two more held layers moved CO's and O's energies by 0.06 eV on average (2%), and by 0.13 at most.", "adsorption_energy_eV": {"r²SCAN+rVV10": -0.42, "rev-vdW-DF2": -0.3, "vdW-DF2": -0.21, "RPBE": -0.09}, "agreement": "The 4 functionals agree on the sign. They span 0.33 eV, or 79% of r²SCAN+rVV10's value.", "lower_product_from_another_start": {"about": "So in r²SCAN+rVV10 the whole adsorbate is at best metastable. The barrier to this wasn't calculated and may be high, and other products may lie lower.", "binding": "It is split into F (bonded to the surface's Ta) and H (bonded to the surface's Ta). Within the adsorbate 1 F–H bond opened.", "energy_from_the_same_zero_eV": {"r²SCAN+rVV10": -3.36, "rev-vdW-DF2": -2.87, "vdW-DF2": -2.87, "RPBE": -2.47}}, "in_r²SCAN+rVV10": {"geometry": {"about": "A bond here is a distance within 0.4 Å of the sum of two covalent radii, or 0.3 Å with H.", "binding": "Its F is bonded to 1 Ta of the surface.", "bonds_to_the_surface": {"adsorbate F to surface Ta": {"ang": [2.32], "bond_index_ICOBI": [0.21]}}, "height_of_its_lowest_F_over_the_outermost_Ta_ang": 2.42, "its_most_changed_bonds_free_and_adsorbed_ang": {"F–H": [[0.921, 0.984]]}, "largest_move_in_the_slab_but_for_H_ang": {"Ta": 0.15}, "shortest_distance_to_its_periodic_images_ang": 10.89}, "parts_of_the_energy_eV": {"straining_the_slab": 0.08, "straining_the_adsorbate": 0.1, "joining_the_two_in_those_shapes": -0.6}, "rVV10's_term_within_the_whole_eV": -0.09, "bader_charges_e": {"net_on_the_adsorbate's_atoms": -0.18, "at_its_closest_bonds_before_and_after": {"adsorbate F": [-0.72, -0.78], "surface Ta": [-0.13, 0.14]}}, "dipole_of_the_free_adsorbate_debye": 1.79, "work_function_clean_and_covered_eV": [4.98, 4.93], "d_band_centre_of_the_clean_site_from_the_fermi_level_eV": {"Ta": 1.24}, "vibrations": {"about": "Harmonic and unscaled. The slab is fixed. Modes against the surface are rough, and those under 100 cm⁻¹ aren't listed.", "free_per_cm": [4092], "adsorbed_per_cm": [2800, 625, 252, 191], "change_of_zero_point_energy_on_adsorption_eV": 0.0}, "other_relaxed_structures": [{"binding": "Its F is bonded to 1 Ta of the surface.", "closest_bonds": ["adsorbate F to surface Ta, 2.36 Å"], "energy_from_the_same_zero_eV": -0.37}], "structure": {"about": "In Å, from the slab's nearest atom, with z along the outward normal.", "cell_ang": [[11.41, 0.0, 0.0], [-3.803, 10.757, 0.0], [0.0, 0.0, 24.0]], "adsorbate": ["F 0.25 0.34 2.28", "H 0.80 1.09 1.97"], "nearest_atoms_of_the_slab": ["Ta 0.00 0.00 0.00", "Ta 1.91 2.70 -0.16", "Ta 2.87 0.03 -0.16", "Ta -0.93 2.71 -0.16", "Ta 0.96 -2.69 -0.16", "Ta -2.85 0.01 -0.16", "Ta 0.95 1.35 -2.37", "Ta -1.89 -2.67 -0.16", "Ta 4.76 2.71 -0.14", "Ta 0.97 5.40 -0.14"]}}, "as_the_other_functionals_relaxed_it": {"rev-vdW-DF2": {"lattice_longer_by_percent": 0.2, "bond_from_its_F_to_Ta_ang": 2.4}, "vdW-DF2": {"lattice_longer_by_percent": 2.7, "bond_from_its_F_to_Ta_ang": 2.63}, "RPBE": {"lattice_longer_by_percent": 1.4, "binding": "Its F is near enough to the surface's Ta for a long or partial bond.", "distance_from_its_F_to_Ta_ang": 2.71}}, "orbital_levels_from_the_vacuum_eV": {"about": "An empty level within 1.2 eV of the vacuum is left out.", "r²SCAN+rVV10": {"free_adsorbate": {"highest_filled": -10.07}}}, "runs_below": "They are those on the slab with its adsorbate, and any that ran out of memory. The references' had like inputs, and are left out with their warnings. The first steps were stopped after six on purpose, which the DFT code can call a failure.", "run_times": ["relaxations with a learned potential, and not DFT (66 atoms): 11 s on one shared H100.", "search for poses with the learned potential PET-MAD-S 1.6.0 and D3 (66 atoms): 317 s on 16 vCPUs (AMD EPYC).", "run in the DFT code that needed more memory, 13 runs: 202 to 841 s each on 8 vCPUs (AMD EPYC).", "r²SCAN+rVV10 first steps from several poses in the DFT code, 3 runs (66 atoms): 745 to 1,656 s each on 16 vCPUs (AMD EPYC).", "r²SCAN+rVV10 relaxation, 2 runs (66 atoms): 205 to 473 s each on 16 vCPUs (AMD EPYC).", "r²SCAN+rVV10 forces at displaced structures, for vibrations, in the DFT code (66 atoms): 1,786 s on 16 vCPUs (AMD EPYC).", "r²SCAN+rVV10 single point (66 atoms): 675 s on 16 vCPUs (AMD EPYC).", "r²SCAN+rVV10 single point, 2 runs (66 atoms): 618 to 636 s each on 8 vCPUs (AMD EPYC).", "rev-vdW-DF2 relaxation, 2 runs (66 atoms): 433 to 684 s each on 8 vCPUs (AMD EPYC, Intel Xeon).", "rev-vdW-DF2 single point, 2 runs (66 atoms): 226 to 231 s each on 8 vCPUs (AMD EPYC).", "vdW-DF2 relaxation, 2 runs (66 atoms): 330 to 562 s each on 16 vCPUs (AMD EPYC).", "vdW-DF2 single point, 2 runs (66 atoms): 280 to 285 s each on 8 vCPUs (AMD EPYC).", "RPBE relaxation, 2 runs (66 atoms): 587 to 812 s each on 8 vCPUs (AMD EPYC).", "RPBE single point, 2 runs (66 atoms): 201 to 268 s each on 8 vCPUs (AMD EPYC)."]}